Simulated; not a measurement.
{"formula": "C10H24Br3HgN", "space_group": "P-1", "property": "spin–orbit splittings at the band edges", "method": {"name": "r²SCAN with spin–orbit coupling", "program": "dft", "known_error": "In our tests on 11 semiconductors with no atom heavier than tellurium, r²SCAN's split-off energies were typically 5% under the measured ones (in Carrier and Wei, arXiv:cond-mat/0403409), while its gaps are usually too narrow, and its spin splittings have had only one test against measurement (Sakano et al., arXiv:1205.3005)."}, "notes": ["The bands, and so the gap, were made self-consistent with spin–orbit coupling, with no atom moved.", "The crystal has an inversion, which with time reversal keeps every level twofold, so no band's spins are split.", "The remaining notes are on the crystal's structure and ground state.", "In a crystal of molecules, the gap in r²SCAN+rVV10 was typically 35 to 45% narrower than by G₀W₀ in our tests."], "structure": {"cell": {"a": 7.531, "b": 10.253, "c": 11.19, "alpha": 75.94, "beta": 70.35, "gamma": 84.98}, "sites": [["N", "2i", 0.07, 0.1849, 0.1988], ["H", "2i", -0.0017, 0.7905, 0.2589], ["H", "2i", -0.0012, 0.3399, 0.2996], ["H", "2i", 0.054, 0.3933, 0.8387], ["H", "2i", 0.0452, 0.9742, 0.6428], ["H", "2i", 0.0907, 0.6549, 0.8692], ["H", "2i", 0.0838, 0.1533, 0.9491], ["H", "2i", 0.0321, 0.1482, 0.4722], ["H", "2i", 0.1172, 0.9666, 0.7777], ["H", "2i", 0.1386, 0.6479, 0.2899], ["H", "2i", 0.1562, 0.8449, 0.9531], ["H", "2i", 0.148, 0.3441, 0.0335], ["H", "2i", 0.1868, 0.6088, 0.0693], ["H", "2i", 0.2054, 0.2688, 0.4369], ["H", "2i", 0.1877, 0.0377, 0.0936], ["H", "2i", 0.2424, 0.7898, 0.168], ["H", "2i", 0.2572, 0.7757, 0.5899], ["H", "2i", 0.2385, 0.3323, 0.2081], ["H", "2i", 0.2466, 0.0207, 0.2355], ["H", "2i", 0.3313, 0.7699, 0.7252], ["H", "2i", 0.2701, 0.1203, 0.3793], ["H", "2i", 0.3782, 0.9124, 0.5944], ["H", "2i", 0.4137, 0.2332, 0.9815], ["H", "2i", 0.4708, 0.2149, 0.126], ["H", "2i", 0.4784, 0.9158, 0.9572], ["Hg", "2i", 0.4609, 0.3887, 0.6708], ["C", "2i", 0.0302, 0.7826, 0.0052], ["C", "2i", 0.0238, 0.281, 0.0867], ["C", "2i", 0.0697, 0.672, 0.1128], ["C", "2i", 0.0948, 0.9061, 0.7164], ["C", "2i", 0.115, 0.7286, 0.2128], ["C", "2i", 0.1182, 0.2718, 0.2755], ["C", "2i", 0.1586, 0.1957, 0.3974], ["C", "2i", 0.2333, 0.0931, 0.1498], ["C", "2i", 0.2739, 0.8351, 0.654], ["C", "2i", 0.4188, 0.1625, 0.0704], ["Br", "2i", 0.2267, 0.508, 0.5338], ["Br", "2i", 0.4441, 0.5127, 0.8479], ["Br", "2i", 0.4385, 0.1323, 0.7145]], "relaxed_in": "r²SCAN+rVV10", "starting_structure": "a measured one from the Crystallography Open Database"}, "values": {"r²SCAN_gap_without_the_coupling_eV": 3.22, "r²SCAN_gap_with_the_coupling_eV": 3.14, "valence_top_at": "Γ", "conduction_bottom_at": "Γ", "valence_spin_splitting_meV": 0, "valence_spin_splitting_coefficient_α_eV_Å": 0, "conduction_spin_splitting_meV": 0, "conduction_spin_splitting_coefficient_α_eV_Å": 0}, "ground_state": {"method": "r²SCAN+rVV10", "program": "dft", "energy_above_hull_meV_per_atom": 62, "magnetic_order": "none"}, "notes_on_the_results": {"notes": ["Without the coupling, neither edge is a threefold level that lies clear of the other bands, so no split-off energy is given."]}, "run_times": {"this_property": ["r²SCAN single point, 2 runs (78 atoms): 7 s (12 k-points) and 30 s (60 k-points) on 16 vCPUs.", "r²SCAN single point with band energies, 2 runs (78 atoms, 12 k-points): 15 s (bands at 7 k-points) and 29 s (bands at 82 k-points) on 16 vCPUs.", "r²SCAN+SOC single point with band energies (78 atoms, 12 k-points, with a search for the band edges over many further k-points): 63 s on 16 vCPUs (Intel Xeon).", "Together these used 38 vCPU-minutes."]}}